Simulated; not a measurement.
{"material": "amorphous B₅₅Si₂₄N₂₁ at 2.446 g/cm³", "family": "covalent amorphous films", "design": {"base": "B", "second": "N", "second_percent": 21, "third": "Si", "third_percent": 24, "fourth": null, "fourth_percent": 0, "packing": 91}, "nominal_atomic_percent": {"B": 55.0, "N": 21.0, "Si": 24.0}, "method": "Learned potentials (NEPs) cooled 6 melts of about 100 atoms (starting temperature 3100 to 3600 K) at 6.8 to 29 K/ps, at the design's density. Of several coolings of each, the amorphous one of lowest energy was annealed by the learned potential PET-MAD. The amorphous ones were 6 from NEP89. r²SCAN+rVV10 then relaxed each glass's atoms at 0 K. Springs hindered gas molecules from forming while it was hot, and where there is Si they also hinder any O from bonding to C or H. The density is an input. So fast a quench leaves far more dangling bonds than a real film has, and the composition may really crystallise or unmix. VASP then calculated the cells in r²SCAN+rVV10 at one k-point, without spin. A cell counts as relaxed if no force is over 0.15 eV/Å. A learned potential proposes how the ions follow a strain or a field, and directions in which it slides are pinned. That can leave one cell's modulus a fifth too high. The moduli are Voigt's averages, an upper bound. Neighbours are counted within 0.4 Å of the sum of their covalent radii but not across four-membered rings, and their means are over the atoms other than hydrogen. The mean bond length averages each kind of bond's median, and leaves out bonds to hydrogen. The formation energy is from the elements' crystals and molecules, whose runs had their own cutoff and k-meshes, with no correction. The electrons' responses are plain r²SCAN's. The spectrum is of independent electrons on a finer mesh, with the empty bands raised by HSE06's shift. The index is at 633 nm, from ε∞ in a finite field, with that spectrum's dispersion. A defect's absorption can pull a cell's index below √ε∞.", "check_against_measurements": {"summary": "Against measurements on deposited films, at their measured densities, this method's mean error, and its root-mean-square error in a change, were: Young's modulus 15% high and 31% (9 cases, and 4 with no value); index 31% high and 76% (10 cases, and 7 with no value); dielectric constant κ 4% low and 23% (13 cases, and 1 with no value). Over amorphous materials of all sorts, they were 1% high and 2% for 50 bond lengths, and 1% high and 13% for 53 coordination numbers. The index did no better than predicting no change. No formation energy or thermal conductivity was compared.", "properties": {"Young's modulus": {"bar": "missed, with an error in a change of 31%, against a bar of 22% and 143% for predicting no change", "least_change_taken_as_resolved": "37%"}, "dielectric constant κ": {"bar": "missed, with an error in a change of 23%, against a bar of 15% and 40% for predicting no change", "least_change_taken_as_resolved": "27%"}, "mean bond length": {"bar": "missed, with an error in a change of 2.7% among films, against a bar of 2% and 22% for predicting no change", "least_change_taken_as_resolved": "4%"}, "mean coordination number": {"bar": "missed, with an error in a change of 13% (15% among films), against a bar of 10% and 69% for predicting no change", "least_change_taken_as_resolved": "17%"}}, "failed": {"refractive index": "an error in a change of 76%, against a bar of 3.5% and 18% for predicting no change"}}, "caution": "Some of these results are doubtful; see the notes after them.", "density_g_per_cm3": {"mean": 2.446, "standard_error": 0.0, "cells": 6}, "youngs_modulus_gpa": {"mean": 208.976, "standard_error": 4.753, "cells": 6}, "mean_coordination": {"mean": 4.31, "standard_error": 0.057, "cells": 6}, "mean_bond_length_angstrom": {"mean": 1.829, "standard_error": 0.008, "cells": 6}, "formation_energy_ev_per_atom": {"mean": -0.138, "standard_error": 0.013, "cells": 6}, "pressure_gpa": {"mean": -2.085, "standard_error": 0.741, "cells": 6}, "reuss_lower_bound_on_youngs_modulus_gpa": 199.043, "neighbours": {"B": {"B": {"number": 3.03, "median_distance_angstrom": 1.784}, "N": {"number": 0.758, "median_distance_angstrom": 1.466}, "Si": {"number": 0.939, "median_distance_angstrom": 2.062}}, "N": {"B": {"number": 1.984, "median_distance_angstrom": 1.466}, "Si": {"number": 1.135, "median_distance_angstrom": 1.764}}, "Si": {"B": {"number": 2.153, "median_distance_angstrom": 2.062}, "N": {"number": 0.993, "median_distance_angstrom": 1.764}, "Si": {"number": 1.25, "median_distance_angstrom": 2.383}}}, "notes_on_the_results": {"known_limit": "A later test found that the cells of amorphous B₅₅Si₂₄N₂₁ at 2.446 g/cm³ (a packing of 91) have partly unmixed. On average, N is 39% of the atoms in a cell's richer half and 3% in the other, where a random mix would give about 28% and 14%. The means over the cells may therefore depend on their size, and needn't be a uniform film's. ", "remarks": ["Cell 1 gave no response to a field. Its ε∞ was very uneven or far too large, as a level in the gap can make it, and is left out.", "Cell 2 gave no response to a field. The electrons didn't reach self-consistency.", "Cell 3 gave no response to a field. The electrons didn't reach self-consistency.", "Cell 4 gave no response to a field. The electrons didn't reach self-consistency.", "HSE06's highest filled and lowest empty levels at Γ, which may be a defect's, lie 0.62, 0.79, 0.63, 0.39 eV apart in the cells. It puts the six levels on each side of the gap 0.43 eV further apart, on average, than r²SCAN does."]}, "run_times": ["melt and quenches on learned NEPs in LAMMPS, and an anneal on PET-MAD-S 1.6, 6 runs (100 atoms): 4,373 to 6,270 s each on 4 vCPUs (AMD EPYC, Intel Xeon).", "r²SCAN+rVV10 relaxation in VASP, 6 runs (100 atoms): 474 to 744 s each on 16 vCPUs (AMD EPYC, Intel Xeon).", "r²SCAN response to a field in VASP (100 atoms): 1,481 s on 16 vCPUs (Intel Xeon).", "r²SCAN+rVV10 force constants in VASP (100 atoms): 449 s on 16 vCPUs (Intel Xeon).", "r²SCAN+rVV10 elastic constants in VASP, 6 runs (100 atoms): 659 to 1,401 s each on 16 vCPUs (AMD EPYC, Intel Xeon).", "HSE06 levels in VASP, 4 runs (100 atoms): 60 to 103 s each on 16 vCPUs (AMD EPYC).", "r²SCAN optical spectrum in VASP, 4 runs (100 atoms): 214 to 312 s each on 16 vCPUs (AMD EPYC).", "r²SCAN response to a field in VASP, with no result, 3 runs: 1,584 to 3,351 s each on 16 vCPUs (AMD EPYC, Intel Xeon)."]}